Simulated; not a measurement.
{"formula": "CaSn2F6", "space_group": "C2/c", "property": "Mössbauer parameters", "of": {"nucleus": "119Sn"}, "method": {"name": "r²SCAN", "program": "dft", "known_error": "In our tests its isomer shifts missed 27 measured ones by 0.12 mm/s on average, and its splittings were typically a quarter off, and too large for tin(II)."}, "notes": ["The parameters are for atoms at rest. Velocities are for the γ ray of 23.87 keV. The splitting has the sign of eQVzz, for the excited level's tabulated quadrupole moment Q of −132 mb (Stone, IAEA, INDC(NDS)-0833, 2021).", "The isomer shift is against CaSnO₃ or SnO₂, from the density at the nucleus by a straight line that is fitted to the measured shifts of 27 sites. How well it ranks similar crystals hasn't been tested.", "Spin–orbit coupling is left out, which can move the gradients at and beside Sn. In our tests it moved some heavy elements' by next to nothing, and Bi's in Bi₂Se₃ by over half.", "The remaining notes are on the crystal's structure and ground state.", "The gap of a halide in r²SCAN is typically 25 to 35% too narrow, by our tests."], "caution": "The crystal's structure or ground state is in some doubt; see the notes after the results.", "structure": {"cell": {"a": 9.587, "b": 11.354, "c": 5.371, "beta": 103.36}, "sites": [["Ca", "4e", 0, 0.1214, 0.25], ["Sn", "8f", 0.1748, 0.3874, 0.1033], ["F", "8f", 0.1269, 0.3025, 0.414], ["F", "8f", 0.1357, 0.1971, 0.981], ["F", "8f", 0.1401, 0.0408, 0.6178]], "relaxed_in": "r²SCAN", "starting_structure": "a calculated one from the Alexandria database"}, "values": {"sites": {"Sn": {"isomer_shift_mm_per_s": 3.3, "quadrupole_splitting_mm_per_s": 1.6, "Vzz_1e21_V_per_m2": -19.0, "asymmetry": 0.27, "Vzz_axis": "at 38° to its shortest bond (to F)"}}}, "ground_state": {"method": "r²SCAN", "program": "dft", "energy_above_hull_meV_per_atom": 47, "magnetic_order": "none"}, "notes_on_the_results": {"notes": ["By Löwdin's projections, Sn's valence shell holds 1.70 s and 1.19 p electrons, of which the p orbital along the axis of Vzz holds 0.53 electrons, and the two across it 0.33 each on average. These counts move charge from anions to cations, so they compare only between sites with like neighbours, and to about 0.03 electron. In our tests such counts followed large changes of a gradient, but not always those of about 10%. In a few test crystals an s electron was worth about +3.6 mm/s of shift, and a p electron −0.4.", "The remaining notes are on the crystal's structure and ground state.", "The crystal lies 47 meV per atom above another structure of this formula, a measured one (COD 1526708) in space group P-1."]}, "run_times": {"this_property": ["r²SCAN single point with electric field gradients (18 atoms, 144 k-points): 10 s on 16 vCPUs (AMD EPYC).", "r²SCAN single point (18 atoms, 144 k-points): 10 s on 16 vCPUs (AMD EPYC).", "Together these used 5.3 vCPU-minutes."]}}